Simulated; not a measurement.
{"formula": "C6H17Cl2N3O5Pt", "space_group": "P-1", "property": "electric field gradients and quadrupole couplings", "method": {"name": "r²SCAN+rVV10", "program": "dft", "known_error": "In our tests on 74 crystals, 83 quadrupole couplings of various elements lay typically 10% from the measured ones, and within 25% four times in five, though small ones can be far off."}, "notes": ["The gradients are for atoms at rest. Vzz is the tensor's principal value of largest size. A coupling is the size of eQVzz/h, for the isotope's tabulated quadrupole moment Q (Stone, IAEA, INDC(NDS)-0833, 2021). A site's number counts its element's sites in the structure's order.", "Spin–orbit coupling is left out, which can move the gradients at and beside Pt. In our tests it moved some heavy elements' by next to nothing, and Bi's in Bi₂Se₃ by over half.", "Our tests had no ²H, and no ¹⁴N in a molecule. Where water or a CH₃, NH₃ or NH₄ group turns, a measured coupling is an average, and can be far smaller.", "The remaining notes are on the crystal's structure and ground state.", "In a crystal of molecules, the gap in r²SCAN+rVV10 was typically 35 to 45% narrower than by G₀W₀ in our tests."], "caution": "Some of these results are doubtful; see the notes after them.", "structure": {"cell": {"a": 7.617, "b": 8.895, "c": 10.127, "alpha": 94.29, "beta": 96.01, "gamma": 108.33}, "sites": [["N", "2i", 0.0438, 0.2255, 0.4447], ["N", "2i", 0.3226, 0.4932, 0.6126], ["N", "2i", 0.4388, 0.8022, 0.9221], ["H", "2i", 0.0251, 0.7251, 0.9129], ["H", "2i", 0.0532, 0.114, 0.425], ["H", "2i", 0.0665, 0.901, 0.8324], ["H", "2i", 0.0873, 0.7765, 0.5967], ["H", "2i", 0.1396, 0.3004, 0.3947], ["H", "2i", 0.1684, 0.9077, 0.9996], ["H", "2i", 0.1719, 0.6278, 0.2082], ["H", "2i", 0.2787, 0.1667, 0.0781], ["H", "2i", 0.3046, 0.5977, 0.651], ["H", "2i", 0.3297, 0.4978, 0.5127], ["H", "2i", 0.3496, 0.8427, 0.1081], ["H", "2i", 0.4204, 0.6704, 0.0859], ["H", "2i", 0.414, 0.2096, 0.2396], ["H", "2i", 0.4277, 0.3623, 0.1326], ["H", "2i", 0.4478, 0.4887, 0.656], ["H", "2i", 0.4112, 0.1387, 0.8866], ["H", "2i", 0.4522, 0.0628, 0.6101], ["Pt", "2i", 0.1075, 0.3004, 0.6452], ["C", "2i", 0.1298, 0.8385, 0.9017], ["C", "2i", 0.1726, 0.5583, 0.293], ["C", "2i", 0.2884, 0.8057, 0.8423], ["C", "2i", 0.3896, 0.1559, 0.5874], ["C", "2i", 0.412, 0.2363, 0.1366], ["C", "2i", 0.4481, 0.7944, 0.0652], ["O", "2i", 0.057, 0.5613, 0.377], ["O", "2i", 0.26, 0.1527, 0.6633], ["O", "2i", 0.2787, 0.7817, 0.7179], ["O", "2i", 0.2781, 0.4784, 0.3078], ["O", "2i", 0.439, 0.2455, 0.5033], ["Cl", "2i", 0.1466, 0.9143, 0.3188], ["Cl", "2i", 0.189, 0.3917, 0.8722]], "relaxed_in": "r²SCAN+rVV10", "starting_structure": "a measured one from the Crystallography Open Database"}, "values": {"sites": {"N1": {"Vzz_1e21_V_per_m2": -0.79, "asymmetry": 0.66, "isotope": "14N", "quadrupole_coupling_size_MHz": 0.389, "highest_NQR_line_MHz": 0.356}, "N2": {"Vzz_1e21_V_per_m2": -0.79, "asymmetry": 0.12, "isotope": "14N", "quadrupole_coupling_size_MHz": 0.391, "highest_NQR_line_MHz": 0.305}, "N3": {"Vzz_1e21_V_per_m2": -8.07, "asymmetry": 0.03, "isotope": "14N", "quadrupole_coupling_size_MHz": 3.99, "highest_NQR_line_MHz": 3.02}, "H1": {"Vzz_1e21_V_per_m2": 2.76, "asymmetry": 0.03, "isotope": "2H", "quadrupole_coupling_size_MHz": 0.19, "highest_NQR_line_MHz": 0.144}, "H2": {"Vzz_1e21_V_per_m2": 3.19, "asymmetry": 0.0, "isotope": "2H", "quadrupole_coupling_size_MHz": 0.221, "highest_NQR_line_MHz": 0.166}, "H3": {"Vzz_1e21_V_per_m2": 2.77, "asymmetry": 0.04, "isotope": "2H", "quadrupole_coupling_size_MHz": 0.191, "highest_NQR_line_MHz": 0.145}, "H4": {"Vzz_1e21_V_per_m2": 2.65, "asymmetry": 0.03, "isotope": "2H", "quadrupole_coupling_size_MHz": 0.183, "highest_NQR_line_MHz": 0.139}, "H5": {"Vzz_1e21_V_per_m2": 2.96, "asymmetry": 0.01, "isotope": "2H", "quadrupole_coupling_size_MHz": 0.205, "highest_NQR_line_MHz": 0.154}, "H6": {"Vzz_1e21_V_per_m2": 2.84, "asymmetry": 0.04, "isotope": "2H", "quadrupole_coupling_size_MHz": 0.196, "highest_NQR_line_MHz": 0.149}, "H7": {"Vzz_1e21_V_per_m2": 2.58, "asymmetry": 0.06, "isotope": "2H", "quadrupole_coupling_size_MHz": 0.178, "highest_NQR_line_MHz": 0.136}, "H8": {"Vzz_1e21_V_per_m2": 2.78, "asymmetry": 0.09, "isotope": "2H", "quadrupole_coupling_size_MHz": 0.192, "highest_NQR_line_MHz": 0.148}, "H9": {"Vzz_1e21_V_per_m2": 2.66, "asymmetry": 0.04, "isotope": "2H", "quadrupole_coupling_size_MHz": 0.184, "highest_NQR_line_MHz": 0.139}, "H10": {"Vzz_1e21_V_per_m2": 3.16, "asymmetry": 0.02, "isotope": "2H", "quadrupole_coupling_size_MHz": 0.218, "highest_NQR_line_MHz": 0.165}, "H11": {"Vzz_1e21_V_per_m2": 2.79, "asymmetry": 0.08, "isotope": "2H", "quadrupole_coupling_size_MHz": 0.193, "highest_NQR_line_MHz": 0.149}, "H12": {"Vzz_1e21_V_per_m2": 2.67, "asymmetry": 0.07, "isotope": "2H", "quadrupole_coupling_size_MHz": 0.184, "highest_NQR_line_MHz": 0.142}, "H13": {"Vzz_1e21_V_per_m2": 2.72, "asymmetry": 0.05, "isotope": "2H", "quadrupole_coupling_size_MHz": 0.188, "highest_NQR_line_MHz": 0.143}, "H14": {"Vzz_1e21_V_per_m2": 2.71, "asymmetry": 0.05, "isotope": "2H", "quadrupole_coupling_size_MHz": 0.188, "highest_NQR_line_MHz": 0.143}, "H15": {"Vzz_1e21_V_per_m2": 3.16, "asymmetry": 0.01, "isotope": "2H", "quadrupole_coupling_size_MHz": 0.218, "highest_NQR_line_MHz": 0.165}, "H16": {"Vzz_1e21_V_per_m2": 2.73, "asymmetry": 0.08, "isotope": "2H", "quadrupole_coupling_size_MHz": 0.189, "highest_NQR_line_MHz": 0.145}, "H17": {"Vzz_1e21_V_per_m2": 2.48, "asymmetry": 0.04, "isotope": "2H", "quadrupole_coupling_size_MHz": 0.171, "highest_NQR_line_MHz": 0.13}, "Pt": {"Vzz_1e21_V_per_m2": null}, "C1": {"Vzz_1e21_V_per_m2": 0.95, "asymmetry": 0.45}, "C2": {"Vzz_1e21_V_per_m2": 4.21, "asymmetry": 0.7}, "C3": {"Vzz_1e21_V_per_m2": 3.46, "asymmetry": 0.48}, "C4": {"Vzz_1e21_V_per_m2": 3.84, "asymmetry": 0.8}, "C5": {"Vzz_1e21_V_per_m2": 3.29, "asymmetry": 0.2}, "C6": {"Vzz_1e21_V_per_m2": 3.25, "asymmetry": 0.14}, "O1": {"Vzz_1e21_V_per_m2": 11.4, "asymmetry": 0.07, "isotope": "17O", "quadrupole_coupling_size_MHz": 7.08, "highest_NQR_line_MHz": 2.12}, "O2": {"Vzz_1e21_V_per_m2": 12.4, "asymmetry": 0.08, "isotope": "17O", "quadrupole_coupling_size_MHz": 7.68, "highest_NQR_line_MHz": 2.3}, "O3": {"Vzz_1e21_V_per_m2": -13.7, "asymmetry": 0.57, "isotope": "17O", "quadrupole_coupling_size_MHz": 8.47, "highest_NQR_line_MHz": 2.41}, "O4": {"Vzz_1e21_V_per_m2": -12.9, "asymmetry": 0.3, "isotope": "17O", "quadrupole_coupling_size_MHz": 7.99, "highest_NQR_line_MHz": 2.36}, "O5": {"Vzz_1e21_V_per_m2": -14.2, "asymmetry": 0.09, "isotope": "17O", "quadrupole_coupling_size_MHz": 8.77, "highest_NQR_line_MHz": 2.63}, "Cl1": {"Vzz_1e21_V_per_m2": 22.9, "asymmetry": 0.11, "Vzz_axis": "towards a neighbouring Pt", "isotope": "35Cl", "quadrupole_coupling_size_MHz": 45.3, "highest_NQR_line_MHz": 22.7}, "Cl2": {"Vzz_1e21_V_per_m2": 25.4, "asymmetry": 0.03, "Vzz_axis": "towards a neighbouring Pt", "isotope": "35Cl", "quadrupole_coupling_size_MHz": 50.1, "highest_NQR_line_MHz": 25.1}}}, "ground_state": {"method": "r²SCAN+rVV10", "program": "dft", "energy_above_hull_meV_per_atom": 179, "magnetic_order": "none"}, "notes_on_the_results": {"notes": ["In 10²¹ V/m², Vzz comes out as +8.67 (asymmetry 0.24) at Pt. That isn't given as a value, since it's what is left of large parts that cancel, on which our codes have disagreed.", "By Löwdin's projections, Cl1's p orbital along the axis of Vzz holds 1.58 electrons, and the two across it 1.95 each on average; Cl2's p orbital along the axis of Vzz holds 1.56 electrons, and the two across it 1.97 each on average. These counts move charge from anions to cations, so they compare only between sites with like neighbours, and to about 0.03 electron. In our tests such counts followed large changes of a gradient, but not always those of about 10%.", "Where the asymmetry is near 1, Vzz's sign and axis say little."]}, "run_times": {"this_property": ["r²SCAN+rVV10 single point with electric field gradients (68 atoms, 75 k-points): 37 s on 16 vCPUs (Intel Xeon).", "r²SCAN+rVV10 single point (68 atoms, 75 k-points): 61 s on 16 vCPUs (Intel Xeon).", "Together these used 26 vCPU-minutes."]}}